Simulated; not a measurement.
{"formula": "SnBS3", "space_group": "P2_1/c", "property": "band gap under pressure", "method": {"name": "r²SCAN+rVV10, from cells of slightly less and more volume with the shape and atoms relaxed, at 0 K", "program": "dft", "known_error": "In our tests of r²SCAN on nine mostly stiff crystals without moments, the gap's dE/d ln V was on average 1.0 eV from the measured one and its dE/dP 7 meV per GPa, though a soft crystal's error per GPa can be many times that."}, "notes": ["Its molecules, chains or layers are only weakly bound to one another, so the modulus, and any slope per GPa, is rough.", "The slopes leave out spin–orbit coupling, which can change them.", "The remaining notes are on the crystal's structure and ground state.", "The gap in r²SCAN+rVV10 is typically 20 to 30% too narrow, by our tests."], "values": {"gap_slope_with_pressure_meV_per_GPa": -117, "gap_slope_with_log_volume_eV": 2.45, "least_direct_gap_slope_with_log_volume_eV": 2.12, "hydrostatic_bulk_modulus_GPa": 21.0}, "structure": {"cell": {"a": 7.852, "b": 6.329, "c": 10.783, "beta": 128.55}, "sites": [["Sn", "4e", 0.1361, 0.2428, 0.2015], ["B", "4e", 0.41, 0.6543, 0.4139], ["S", "4e", 0.1252, 0.6773, 0.219], ["S", "4e", 0.4109, 0.0982, 0.5186], ["S", "4e", 0.4252, 0.5637, 0.5926]], "relaxed_in": "r²SCAN+rVV10", "starting_structure": "a calculated one from the Alexandria database"}, "ground_state": {"method": "r²SCAN+rVV10", "program": "dft", "energy_above_hull_meV_per_atom": 114, "band_gap_eV": 1.95, "band_gap_with_spin_orbit_eV": 1.93, "magnetic_order": "none"}, "notes_on_the_results": {"notes": ["With 2% less and more volume (steps of 0.02 in ln V), and the shape and atoms relaxed, the pressure changes by +0.46 and −0.38 GPa, which is a bulk modulus of 21.0 GPa. Each 1% of volume changes a by 0.44%, b by 0.19% and c by 0.59%, and the angles too.", "The r²SCAN+rVV10 gap changes by −50 meV when squeezed and by +48 meV when stretched, so dE/d ln V is 2.45 eV and dE/dP is −116.8 meV per GPa.", "The least direct gap changes by −43 meV when squeezed and by +41 meV when stretched, so its dE/d ln V is 2.12 eV and its dE/dP is −101.2 meV per GPa."]}, "run_times": {"this_property": ["r²SCAN+rVV10 relaxation in a fixed cell, 7 runs (20 atoms, 90 k-points): from 13 s (2 steps) to 1.9 min (7 steps) on 16 vCPUs, summing to 4.0 min.", "r²SCAN+rVV10 single point with band energies, 3 runs (20 atoms, 24 k-points, bands at 39 k-points): 8 to 9 s each on 16 vCPUs (AMD EPYC), summing to 25 s.", "Together these used 70 vCPU-minutes."]}}